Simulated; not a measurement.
{"formula": "C14H12ClNO2", "space_group": "P-1", "property": "spin–orbit splittings at the band edges", "method": {"name": "r²SCAN with spin–orbit coupling", "program": "dft", "known_error": "In our tests on 11 semiconductors with no atom heavier than tellurium, r²SCAN's split-off energies were typically 5% under the measured ones (in Carrier and Wei, arXiv:cond-mat/0403409), while its gaps are usually too narrow, and its spin splittings have had only one test against measurement (Sakano et al., arXiv:1205.3005)."}, "notes": ["The bands, and so the gap, were made self-consistent with spin–orbit coupling, with no atom moved.", "The crystal has an inversion, which with time reversal keeps every level twofold, so no band's spins are split.", "Coordinates of k are in the reciprocal axes of the conventional cell.", "The remaining notes are on the crystal's structure and ground state.", "In a crystal of molecules, the gap in r²SCAN+rVV10 was typically 35 to 45% narrower than by G₀W₀ in our tests."], "caution": "The crystal's structure or ground state is in some doubt; see the notes after the results.", "values": {"r²SCAN_gap_without_the_coupling_eV": 2.59, "r²SCAN_gap_with_the_coupling_eV": 2.59, "valence_top_at": "near k = (0.33, 0.17, 0.17)", "conduction_bottom_at": "Γ", "valence_spin_splitting_meV": 0, "valence_spin_splitting_coefficient_α_eV_Å": 0, "conduction_spin_splitting_meV": 0, "conduction_spin_splitting_coefficient_α_eV_Å": 0}, "structure": {"cell": {"a": 6.824, "b": 7.11, "c": 13.761, "alpha": 78.1, "beta": 72.96, "gamma": 67.42}, "sites": [["C", "2i", 0.0394, 0.3974, 0.3919], ["C", "2i", 0.1349, -0.025, 0.2399], ["C", "2i", -0.0292, 0.7437, 0.8876], ["C", "2i", 0.1545, 0.1549, 0.183], ["C", "2i", 0.1125, 0.543, 0.3171], ["C", "2i", 0.006, 0.1081, 0.7765], ["C", "2i", 0.1149, 0.8259, 0.901], ["C", "2i", 0.135, 0.0096, 0.8483], ["C", "2i", 0.1936, 0.2155, 0.4244], ["C", "2i", 0.1929, 0.5658, 0.5643], ["C", "2i", 0.3389, 0.4987, 0.2792], ["C", "2i", 0.2846, 0.1041, 0.8627], ["C", "2i", 0.415, 0.1751, 0.3861], ["C", "2i", 0.4859, 0.3196, 0.3139], ["H", "2i", -0.0419, 0.6018, 0.931], ["H", "2i", 0.2235, 0.9012, 0.299], ["H", "2i", 0.2649, 0.2193, 0.195], ["H", "2i", 0.1349, 0.1061, 0.4806], ["H", "2i", 0.1925, 0.2846, 0.6935], ["H", "2i", 0.1961, 0.2657, 0.8742], ["H", "2i", 0.3558, 0.0266, 0.9275], ["H", "2i", 0.3978, 0.6051, 0.2209], ["H", "2i", 0.4034, 0.6571, 0.4631], ["H", "2i", 0.3408, 0.709, 0.7164], ["H", "2i", 0.419, 0.0984, 0.7949], ["H", "2i", 0.4676, 0.9659, 0.5881], ["O", "2i", 0.2407, 0.7057, 0.4919], ["O", "2i", 0.3405, 0.4132, 0.5922], ["N", "2i", 0.0368, 0.2847, 0.7186], ["Cl", "2i", 0.2807, 0.6845, -0.015]], "relaxed_in": "r²SCAN+rVV10", "starting_structure": "a measured one from the Crystallography Open Database"}, "ground_state": {"method": "r²SCAN+rVV10", "program": "dft", "energy_above_hull_meV_per_atom": 210, "magnetic_order": "none"}, "notes_on_the_results": {"notes": ["Without the coupling, neither edge is a threefold level that lies clear of the other bands, so no split-off energy is given.", "The remaining notes are on the crystal's structure and ground state.", "The crystal's relaxation moved far from the starting structure."]}, "run_times": {"this_property": ["r²SCAN single point, 2 runs (60 atoms): 10 s (18 k-points) and 26 s (80 k-points) on 16 vCPUs (Intel Xeon).", "r²SCAN single point with band energies, 3 runs (60 atoms, 18 k-points): from 11 s (bands at 23 k-points) to 35 s (bands at 89 k-points) on 16 vCPUs (Intel Xeon), summing to 57 s.", "r²SCAN+SOC single point with band energies (60 atoms, 18 k-points, with a search for the band edges over many further k-points): 41 s on 16 vCPUs (Intel Xeon).", "Together these used 36 vCPU-minutes."]}}